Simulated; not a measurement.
{"formula": "Y6N5", "space_group": "C2/m", "property": "phonon spectrum", "method": {"name": "harmonic phonons by finite displacements in r²SCAN", "program": "The DFT code for the forces and phonopy 4.13 for the interpolation, with our own scripts for the force constants and sums", "known_error": "In our tests on crystals that r²SCAN makes metals without moments, the entropy at 298 K was typically 2% from the measured one and at worst 13% too low (13 crystals), the highest optical frequency at Γ, without any longitudinal shift, typically 4% and at worst 14% (14), and the zone's boundary wasn't tested."}, "notes": ["The force constants are from frozen waves at 6 distinct wavevectors, on a superlattice that is at least 12 Å across.", "The electrons are smeared by 0.15 eV, which weakens any anomaly that comes from the Fermi surface.", "The sums over the modes are given whether or not the crystal survives to each temperature, and leave out anharmonicity, thermal expansion and the electrons' part.", "The k-points can move a metal's low modes far: in our tests a denser mesh raised one by half in one metal, and made a large imaginary one real in another.", "An instability that the Fermi surface causes between the calculated wavevectors could be missed, as could a weak one to a uniform strain.", "The Debye temperature is that of a Debye spectrum with the same mean frequency, and can lie far from the usual one, which rests on the sound waves.", "The dispersion's lines are in the reciprocal axes of the conventional cell, and run from Γ up to the wave that doubles the primitive cell. A point with * is interpolated, which is least sure for the lowest branches, and can make a real mode imaginary.", "Wavevectors q are in the reciprocal axes of the conventional cell. After ≡ comes the shortest equivalent one."], "values": {"has_imaginary_modes": false, "highest_frequency_cm-1": 512, "optical_frequencies_at_gamma_cm-1": [139, 140, 145, 162, 168, 171, 185, 195, 201, 209, 216, 237, 239, 248, 284, 304, 310, 319, 362, 369, 383, 385, 388, 399, 405, 435, 452, 470, 471, 512], "frequencies_at_zone_boundary_cm-1": {"q = (0, 0, 1/2)": [94, 96, 112, 113, 151, 157, 162, 171, 172, 185, 192, 199, 207, 216, 216, 235, 242, 245, 328, 344, 345, 352, 369, 375, 384, 399, 402, 415, 436, 445, 446, 465, 488], "q = (1, 0, 0) ≡ (0, 1, 0)": [98, 110, 116, 136, 140, 145, 159, 167, 173, 176, 182, 186, 199, 205, 226, 227, 248, 285, 313, 330, 336, 355, 362, 376, 381, 388, 397, 400, 421, 461, 467, 468, 512], "q = (1/2, 1/2, 0)": [106, 117, 119, 134, 153, 159, 162, 164, 171, 174, 182, 183, 195, 210, 228, 239, 241, 248, 321, 336, 349, 357, 362, 371, 376, 388, 414, 419, 434, 444, 456, 465, 501], "q = (1/2, 1/2, 1/2)": [121, 127, 129, 139, 140, 145, 148, 156, 171, 172, 177, 177, 199, 217, 224, 231, 235, 284, 326, 334, 338, 340, 360, 365, 381, 387, 392, 408, 435, 459, 461, 486, 506], "q = (1, 0, 1/2) ≡ (0, 1, 1/2)": [132, 133, 135, 145, 147, 154, 156, 157, 161, 167, 177, 178, 201, 222, 224, 230, 236, 250, 325, 341, 342, 354, 358, 367, 376, 380, 412, 421, 424, 456, 460, 480, 503]}, "dispersion_cm-1": {"(ζ, 0, 0)": {"ζ = 0": [0, 0, 0, 139, 140, 145, 162, 168, 171, 185, 195, 201, 209, 216, 237, 239, 249, 284, 304, 310, 319, 362, 369, 383, 385, 388, 399, 405, 435, 452, 470, 471, 512], "ζ = 1/2*": [102, 105, 136, 138, 150, 152, 157, 157, 168, 174, 186, 189, 208, 217, 227, 230, 242, 244, 322, 332, 352, 353, 366, 369, 378, 387, 404, 428, 436, 442, 455, 469, 500], "ζ = 1": [98, 110, 116, 136, 140, 145, 159, 167, 173, 176, 182, 186, 199, 205, 226, 227, 248, 285, 313, 330, 336, 355, 362, 376, 381, 388, 397, 400, 421, 461, 467, 468, 512]}, "(0, ζ, 0)": {"ζ = 0": [0, 0, 0, 139, 140, 145, 162, 168, 171, 185, 195, 201, 209, 216, 237, 239, 249, 284, 304, 310, 319, 362, 369, 383, 385, 388, 399, 405, 435, 452, 470, 471, 512], "ζ = 1/2*": [61, 68, 103, 131, 144, 150, 152, 164, 173, 178, 184, 200, 205, 207, 223, 236, 270, 272, 308, 323, 350, 355, 372, 375, 380, 386, 396, 396, 404, 453, 475, 483, 510], "ζ = 1": [98, 110, 116, 136, 140, 145, 159, 167, 173, 176, 182, 186, 199, 205, 226, 227, 248, 285, 313, 330, 336, 355, 362, 376, 381, 388, 397, 400, 421, 461, 467, 468, 512]}, "(0, 0, ζ)": {"ζ = 0": [0, 0, 0, 139, 140, 145, 162, 168, 171, 185, 195, 201, 209, 216, 237, 239, 249, 284, 304, 310, 319, 362, 369, 383, 385, 388, 399, 405, 435, 452, 470, 471, 512], "ζ = 1/4*": [58, 58, 96, 130, 130, 154, 155, 160, 175, 187, 196, 199, 210, 215, 238, 240, 247, 258, 312, 321, 350, 361, 365, 379, 383, 385, 399, 402, 442, 452, 463, 466, 498], "ζ = 1/2": [94, 96, 112, 113, 151, 157, 162, 171, 172, 185, 192, 199, 207, 216, 216, 235, 242, 245, 328, 344, 345, 352, 369, 375, 384, 399, 402, 415, 436, 445, 446, 465, 488]}}, "density_of_states": {"bin_width_cm-1": 40, "percent_of_modes": [0, 1, 5, 16, 16, 11, 6, 2, 11, 14, 7, 8, 4]}, "mean_frequency_cm-1": 277, "mean_frequency_by_element_cm-1": {"Y": 180, "N": 394}, "debye_temperature_of_the_mean_frequency_K": 532, "widest_gap_cm-1": 19, "branch_groups": [{"branches": 18, "range_cm-1": [0, 285], "kinetic_energy_percent": {"Y": 98}}, {"branches": 15, "range_cm-1": [304, 512], "kinetic_energy_percent": {"N": 98}}], "zero_point_energy_meV_per_atom": 51.6, "vibrational_free_energy_meV_per_atom": {"50 K": 51, "100 K": 50, "200 K": 40, "298 K": 21, "600 K": -77, "1000 K": -264}, "vibrational_entropy_J_per_K_mol_atoms": {"50 K": 1.0, "100 K": 5.1, "200 K": 14.6, "298 K": 22.5, "600 K": 38.4, "1000 K": 50.8}, "isochoric_heat_capacity_J_per_K_mol_atoms": {"50 K": 2.9, "100 K": 9.6, "200 K": 17.8, "298 K": 21.2, "600 K": 23.9, "1000 K": 24.6}, "isochoric_specific_heat_at_298_K_J_per_g_K": 0.386, "mean_on_site_force_constant_N_per_m": {"Y": 186, "N": 131}, "rms_displacement_along_one_axis_at_298_K_Å": {"Y": 0.06, "N": 0.072}, "rms_displacement_along_one_axis_at_0_K_Å": {"Y": 0.034, "N": 0.057}, "rms_displacement_by_axis_at_298_K_Å": {"Y": {"a": 0.061, "b": 0.06, "c": 0.06}, "N": {"a": 0.072, "b": 0.072, "c": 0.072}}}, "structure": {"cell": {"a": 6.032, "b": 10.429, "c": 6.03, "beta": 109.64}, "sites": [["Y", "4i", 0.2391, 0, 0.7615], ["Y", "8j", 0.2416, 0.1738, 0.2466], ["N", "2a", 0, 0, 0], ["N", "4g", 0, 0.3318, 0], ["N", "4h", 0, 0.1668, 0.5]], "relaxed_in": "r²SCAN", "starting_structure": "a calculated one from the Alexandria database"}, "ground_state": {"method": "r²SCAN", "program": "dft", "energy_above_hull_meV_per_atom": 10, "magnetic_order": "none"}, "notes_on_the_results": {"notes": ["The zone's boundary is listed only where a wave doubles the cell. The softest mode there has 95% of its kinetic energy on Y, and moves the atoms mostly along b. Y moves furthest."]}, "run_times": {"this_property": ["r²SCAN single point, 90 runs: from 12 s (11 atoms, 8×8×8 k-mesh) to 2.1 min (22 atoms, 256 k-points) on 16 vCPUs, summing to 76 min.", "phonopy, phonon spectrum and thermal properties from given force constants (11 atoms): 3 s on 4 vCPUs (AMD EPYC).", "phonopy, phonon density of states from given force constants (11 atoms): 2 s on 4 vCPUs (AMD EPYC).", "phonopy, phonon dispersion from given force constants (11 atoms): 2 s on 4 vCPUs (AMD EPYC).", "Together these used 20 vCPU-hours."]}}